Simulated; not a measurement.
{"material": "amorphous SiO₂/largely crystalline HfO₂ with an oxide layer of 75% P and 25% Sr", "family": "dipole layers between amorphous silica and largely crystalline hafnia", "design": {"dopant": "Sr", "codopant": "P", "share": 75}, "added_cations_1e14_per_cm2": {"P": 5.44, "Sr": 1.81}, "method": "Learned potentials made this structure. NEP89 quenched the two films, and PET-MAD relaxed them, and then, with every mass set to 25 u, melted the middle of the stack at 5000 K, held it at 3200 K for 4.5 ps, cooled it to 1400 K in 9 ps and then to 100 K, and relaxed it. r²SCAN at 500 eV (PAW, Γ point, dipole correction) then relaxed it for up to 12 steps, towards 0.12 eV/Å. Atoms tagged 0 stayed where the potentials put them, and those tagged 2 moved as one body. The undoped stacks' and crystalline oxides' values were calculated beforehand in the DFT code, with the same PAW files. A threshold shift is the vacuum step of a blank, which is the same stack with a layer of HfO₂, less this stack's. In trials with P alone, no chain of bonds joined the silica to the hafnia in 3 of 16 cells. The shift of such a cell is that of two separate faces with the oxide between them, and not of a bonded gate stack.", "check_against_measurements": "This method missed its check: for six elements, differences between mean shifts were 0.32 V off, where 0.25 was allowed and predicting no change gives 0.44. That supports a large change's direction, and not its size. The other quantities are unchecked. No measured shift was compared for P. Measured with Sr alone, in other stacks: the most negative of five caps of unknown dose (Kirsch et al., Applied Physics Letters, 2008), whose shifts were 0.25 to 0.6 V in size (Sivasubramani et al., VLSI Symposium 2007).", "limits": "There is no silicon channel, gate metal or fixed charge, and the layer was put at the interface by hand. The potentials have no explicit long-range electrostatics. PET-MAD's energies favour large dipoles more than r²SCAN's do, so it probably exaggerates differences between layers. The slab's free faces can set its gap. The melt's height is fixed by an assumed volume for each oxide, which the added thickness mostly repeats.", "note": "This is one small glass. Its step scatters from glass to glass by 0.6 to 1.2 V, depending on the layer, so only the mean of many is a prediction. A state's shares are as the DFT code divides it among the atoms, and another division would give other shares.", "zero_of_the_shifts": "The blank only adds HfO₂ to HfO₂, which should shift nothing, yet its vacuum step lies 0.26 ± 0.05 V from that of the stack with no layer, for an unknown cause. So the zero of these shifts is unsure by about that much, and those from the blank were mostly more negative than the measured ones.", "threshold_shift_of_all_cells_V": {"mean": -0.526, "standard_error": 0.096, "cells": 126, "mean_from_the_stack_with_no_layer": -0.262}, "r2SCAN": {"vacuum_step_hafnia_less_silica_eV": -1.752, "slab_gap_eV": 3.448, "highest_filled_state_shares": {"O": 0.94, "Si": 0.04, "Hf": 0.0, "Sr": 0.01, "P": 0.0}, "lowest_empty_state_shares": {"O": 0.39, "Si": 0.0, "Hf": 0.6, "Sr": 0.0, "P": 0.01}, "threshold_shift_V": 0.726, "largest_force_left_eV_per_angstrom": 0.114, "dopants": {"P": {"effective_coordination_number": 3.89, "oxygen_bond_angstrom": 1.538, "share_of_its_oxygens_on_Si": 0.09, "share_of_its_oxygens_on_Hf": 0.65}, "Sr": {"effective_coordination_number": 5.47, "oxygen_bond_angstrom": 2.54, "share_of_its_oxygens_on_Si": 0.42, "share_of_its_oxygens_on_Hf": 0.25}}, "Si_O_Si_bridges": 45, "oxygens_on_one_Si": 6, "O_O_bonds": 0}, "structure_from_the_learned_potentials": {"cell_angstrom": [10.5, 10.5, 30.0], "elements": "O Si O Si O O O O O O Si O Si O O O O Si O Si O O O Si O O Si O O O O Si Si Si O O Si O Si O O O O O O O Si Si Si O Si O Si Si O Si O O O O Si O Si Si O O O O O O Si O O Hf O O O O O O O Hf O O Hf O O Hf Hf Hf Hf O O O O O Hf O O O O O Hf O Hf Hf Hf O Hf O Hf Hf O O O Hf O Hf Hf O O O O Hf O O O O O O Hf O O Hf O O Hf O O Hf Hf O O O O O O O O O O O O O O O O O O Sr P Sr P P O P P P O", "tags": "1000110001011011010110111001100111110001110011100010011110000100000001001121121222111222111222112121122121211221121121122122122221122211211222111111111111111111111111111", "positions_angstrom": [[1.122, 2.948, 10.401], [8.499, 0.38, 6.41], [6.005, 5.307, 8.002], [9.253, 5.872, 6.944], [7.061, 2.097, 11.994], [6.986, 3.772, 9.897], [2.183, 1.842, 8.19], [8.112, 10.235, 7.853], [0.698, 2.908, 6.27], [6.138, 9.026, 9.266], [9.8, 2.844, 7.117], [9.752, 6.229, 10.76], [0.978, 1.79, 9.3], [5.594, 0.103, 7.383], [3.016, 3.571, 12.069], [9.018, 0.534, 11.144], [1.512, 9.627, 7.859], [6.374, 8.528, 10.782], [10.091, 1.973, 8.453], [8.988, 7.301, 9.81], [4.379, 3.969, 9.75], [7.318, 10.379, 5.397], [6.78, 0.991, 9.717], [4.128, 4.428, 11.293], [6.827, 9.798, 11.708], [7.854, 5.862, 6.112], [1.434, 7.113, 6.095], [8.263, 8.159, 14.62], [2.865, 8.216, 9.798], [1.994, 0.681, 5.83], [9.397, 4.352, 7.483], [8.863, 6.687, 14.931], [10.213, 10.02, 10.762], [1.393, 3.243, 11.993], [9.548, 6.212, 13.518], [4.991, 7.98, 11.388], [5.011, 2.874, 6.195], [5.503, 6.865, 5.894], [4.252, 7.87, 5.902], [7.523, 7.392, 10.566], [2.327, 7.826, 12.265], [0.87, 0.365, 10.047], [9.069, 6.907, 8.208], [4.816, 9.271, 5.186], [9.676, 8.768, 9.888], [3.51, 5.919, 11.174], [6.997, 3.661, 11.529], [2.5, 8.381, 8.251], [2.096, 2.129, 6.586], [8.59, 2.023, 6.387], [3.476, 7.515, 11.12], [5.71, 4.23, 5.613], [5.738, 3.947, 8.878], [9.638, 5.354, 12.126], [8.333, 4.394, 12.075], [7.417, 0.738, 11.202], [0.606, 4.678, 12.296], [1.685, 7.072, 7.715], [0.053, 6.23, 5.977], [9.991, 10.393, 6.103], [1.025, 9.971, 6.329], [5.593, 4.339, 12.029], [6.66, 10.376, 8.565], [6.28, 5.552, 6.401], [3.852, 8.416, 7.369], [5.303, 1.534, 5.313], [3.381, 3.003, 6.16], [5.571, 2.79, 7.739], [1.128, 8.597, 5.5], [0.978, 2.188, 13.061], [5.718, 0.02, 5.76], [2.946, 6.941, 5.409], [8.091, 2.43, 20.567], [4.591, 0.004, 17.901], [6.458, 9.203, 22.994], [8.385, 2.766, 17.804], [0.189, 2.0, 17.239], [6.455, 3.956, 22.995], [6.465, 4.674, 19.058], [8.208, 3.63, 24.806], [8.207, 8.882, 24.807], [4.705, 5.07, 23.289], [3.539, 9.841, 16.146], [3.787, 8.795, 18.697], [9.853, 1.117, 20.72], [9.956, 9.204, 22.99], [1.214, 1.188, 24.754], [8.206, 10.319, 23.28], [8.894, 4.06, 19.554], [3.105, 1.348, 20.664], [7.115, 4.399, 16.885], [9.959, 1.23, 22.799], [4.708, 1.188, 24.753], [2.954, 3.957, 22.996], [6.703, 7.839, 19.926], [4.156, 6.401, 18.958], [4.708, 10.318, 23.281], [4.664, 0.168, 21.183], [1.205, 3.628, 24.814], [6.354, 0.021, 19.019], [5.683, 8.81, 16.295], [6.457, 6.48, 22.804], [2.956, 7.734, 24.385], [8.216, 10.353, 21.073], [2.956, 2.481, 24.381], [6.521, 6.096, 20.655], [9.957, 2.484, 24.382], [8.568, 5.422, 18.008], [10.271, 6.669, 18.021], [1.202, 8.881, 24.808], [1.206, 5.069, 23.288], [8.042, 9.088, 19.268], [3.645, 7.358, 16.661], [2.959, 1.234, 22.793], [0.31, 4.846, 18.745], [1.438, 3.209, 18.385], [4.702, 3.628, 24.809], [7.528, 9.585, 15.695], [4.391, 4.314, 19.344], [9.96, 3.953, 22.995], [8.2, 1.191, 24.751], [0.012, 2.765, 19.872], [1.213, 6.441, 24.757], [1.205, 10.32, 23.28], [8.274, 5.219, 21.077], [2.961, 6.484, 22.801], [2.955, 9.208, 22.999], [9.956, 6.48, 22.804], [8.208, 6.44, 24.759], [9.623, 7.876, 19.385], [6.429, 1.208, 20.657], [6.455, 1.231, 22.795], [4.708, 8.878, 24.807], [6.458, 7.732, 24.386], [9.28, 0.55, 18.726], [1.241, 0.434, 21.025], [9.957, 7.736, 24.383], [4.798, 5.146, 21.124], [2.695, 10.309, 12.505], [6.455, 2.483, 24.379], [8.208, 5.07, 23.286], [4.707, 6.437, 24.763], [7.711, 5.68, 15.513], [3.09, 0.953, 18.716], [4.134, 8.013, 14.356], [1.398, 8.956, 14.269], [2.76, 2.682, 16.615], [6.7, 0.587, 14.563], [3.268, 4.776, 15.228], [5.634, 1.214, 16.683], [4.957, 4.066, 17.072], [6.942, 2.956, 15.487], [2.648, 3.288, 20.006], [5.037, 2.484, 20.058], [1.799, 7.248, 18.281], [8.126, 8.788, 17.36], [4.728, 2.19, 14.53], [0.349, 9.338, 12.092], [10.14, 6.741, 15.988], [1.822, 6.514, 14.363], [3.484, 4.041, 16.493], [2.497, 1.203, 14.518], [5.964, 1.767, 15.238], [9.265, 1.483, 17.465], [2.785, 4.693, 17.774], [3.311, 7.434, 18.24], [4.259, 8.54, 15.719], [1.735, 9.226, 12.826], [8.752, 0.723, 16.28]]}, "structure_after_r2SCAN": {"cell_angstrom": [10.5, 10.5, 30.0], "elements": "O Si O Si O O O O O O Si O Si O O O O Si O Si O O O Si O O Si O O O O Si Si Si O O Si O Si O O O O O O O Si Si Si O Si O Si Si O Si O O O O Si O Si Si O O O O O O Si O O Hf O O O O O O O Hf O O Hf O O Hf Hf Hf Hf O O O O O Hf O O O O O Hf O Hf Hf Hf O Hf O Hf Hf O O O Hf O Hf Hf O O O O Hf O O O O O O Hf O O Hf O O Hf O O Hf Hf O O O O O O O O O O O O O O O O O O Sr P Sr P P O P P P O", "tags": "1000110001011011010110111001100111110001110011100010011110000100000001001121121222111222111222112121122121211221121121122122122221122211211222111111111111111111111111111", "positions_angstrom": [[1.155, 2.911, 10.422], [8.499, 0.38, 6.41], [6.005, 5.307, 8.002], [9.253, 5.872, 6.944], [7.112, 2.109, 11.985], [7.0, 3.767, 9.882], [2.183, 1.842, 8.19], [8.112, 10.235, 7.853], [0.698, 2.908, 6.27], [6.16, 9.024, 9.27], [9.8, 2.844, 7.117], [9.803, 6.24, 10.741], [0.985, 1.782, 9.297], [5.594, 0.103, 7.383], [3.073, 3.582, 12.08], [9.059, 0.547, 11.139], [1.512, 9.627, 7.859], [6.413, 8.537, 10.783], [10.091, 1.973, 8.453], [9.014, 7.304, 9.804], [4.394, 3.987, 9.762], [7.318, 10.379, 5.397], [6.794, 0.99, 9.717], [4.179, 4.443, 11.306], [6.88, 9.805, 11.702], [7.854, 5.862, 6.112], [1.434, 7.113, 6.095], [8.383, 8.124, 14.565], [2.893, 8.211, 9.794], [1.994, 0.681, 5.83], [9.397, 4.352, 7.483], [8.986, 6.656, 14.91], [10.242, 10.018, 10.759], [1.456, 3.229, 12.001], [9.646, 6.179, 13.495], [5.025, 8.012, 11.399], [5.011, 2.874, 6.195], [5.503, 6.865, 5.894], [4.252, 7.87, 5.902], [7.555, 7.392, 10.57], [2.376, 7.852, 12.257], [0.897, 0.351, 10.034], [9.069, 6.907, 8.208], [4.816, 9.271, 5.186], [9.696, 8.77, 9.89], [3.566, 5.938, 11.211], [7.044, 3.668, 11.51], [2.5, 8.381, 8.251], [2.096, 2.129, 6.586], [8.59, 2.023, 6.387], [3.52, 7.532, 11.116], [5.71, 4.23, 5.613], [5.738, 3.947, 8.878], [9.702, 5.343, 12.09], [8.389, 4.398, 12.038], [7.456, 0.747, 11.187], [0.665, 4.668, 12.255], [1.685, 7.072, 7.715], [0.053, 6.23, 5.977], [9.991, 10.393, 6.103], [1.025, 9.971, 6.329], [5.65, 4.357, 12.025], [6.66, 10.376, 8.565], [6.28, 5.552, 6.401], [3.852, 8.416, 7.369], [5.303, 1.534, 5.313], [3.381, 3.003, 6.16], [5.571, 2.79, 7.739], [1.128, 8.597, 5.5], [1.065, 2.205, 13.108], [5.718, 0.02, 5.76], [2.946, 6.941, 5.409], [8.318, 2.324, 20.543], [4.746, -0.062, 17.9], [6.687, 9.085, 22.947], [8.554, 2.687, 17.769], [0.36, 1.956, 17.167], [6.684, 3.838, 22.948], [6.651, 4.596, 19.014], [8.437, 3.512, 24.759], [8.437, 8.763, 24.76], [4.935, 4.952, 23.242], [3.639, 9.756, 16.184], [3.942, 8.741, 18.736], [10.069, 1.003, 20.668], [10.185, 9.086, 22.944], [1.443, 1.07, 24.707], [8.435, 10.201, 23.234], [9.102, 3.958, 19.51], [3.315, 1.265, 20.631], [7.273, 4.352, 16.863], [10.189, 1.111, 22.753], [4.937, 1.07, 24.706], [3.183, 3.839, 22.949], [6.908, 7.74, 19.893], [4.285, 6.335, 19.034], [4.937, 10.2, 23.235], [4.882, 0.082, 21.134], [1.434, 3.51, 24.767], [6.549, -0.058, 18.966], [5.816, 8.79, 16.269], [6.686, 6.362, 22.757], [3.185, 7.616, 24.339], [8.43, 10.242, 21.02], [3.185, 2.363, 24.334], [6.735, 6.001, 20.621], [10.186, 2.365, 24.335], [8.751, 5.353, 17.984], [10.443, 6.595, 17.987], [1.431, 8.763, 24.761], [1.436, 4.95, 23.242], [8.225, 8.997, 19.219], [3.855, 7.28, 16.723], [3.188, 1.116, 22.747], [0.486, 4.759, 18.714], [1.631, 3.125, 18.358], [4.932, 3.51, 24.763], [7.675, 9.538, 15.656], [4.573, 4.237, 19.32], [10.189, 3.835, 22.948], [8.429, 1.073, 24.704], [0.222, 2.65, 19.824], [1.442, 6.322, 24.711], [1.434, 10.202, 23.234], [8.479, 5.116, 21.031], [3.19, 6.366, 22.754], [3.184, 9.09, 22.952], [10.185, 6.362, 22.757], [8.438, 6.322, 24.712], [9.807, 7.809, 19.346], [6.638, 1.119, 20.604], [6.684, 1.112, 22.748], [4.937, 8.76, 24.76], [6.687, 7.614, 24.339], [9.485, 0.47, 18.665], [1.46, 0.338, 20.993], [10.186, 7.618, 24.336], [5.031, 5.012, 21.096], [2.732, 10.324, 12.478], [6.684, 2.365, 24.332], [8.438, 4.952, 23.239], [4.936, 6.319, 24.716], [7.84, 5.651, 15.499], [3.221, 0.879, 18.69], [4.204, 7.933, 14.394], [1.475, 8.975, 14.262], [2.949, 2.652, 16.6], [6.782, 0.543, 14.579], [3.364, 4.779, 15.229], [5.705, 1.214, 16.682], [5.107, 4.084, 17.032], [7.053, 2.912, 15.474], [2.848, 3.207, 19.982], [5.241, 2.382, 19.985], [1.958, 7.195, 18.29], [8.27, 8.716, 17.307], [4.833, 2.165, 14.51], [0.385, 9.344, 12.095], [10.269, 6.701, 15.954], [1.91, 6.478, 14.291], [3.629, 4.035, 16.475], [2.598, 1.168, 14.521], [6.057, 1.736, 15.236], [9.446, 1.417, 17.413], [2.932, 4.656, 17.769], [3.469, 7.374, 18.285], [4.378, 8.469, 15.749], [1.779, 9.243, 12.813], [8.913, 0.661, 16.231]]}, "run_times": ["melt and quench of 2 cells with the learned potential PET-MAD, 64 runs (169 atoms): 3,320 to 8,867 s each on 4 vCPUs (AMD EPYC).", "r²SCAN relaxation, 127 runs (169 atoms): 142 to 1,340 s each on 16 vCPUs (AMD EPYC, Intel Xeon).", "HSE06 single point, 4 runs (169 atoms): 420 to 1,516 s each on 16 vCPUs (AMD EPYC, Intel Xeon)."]}